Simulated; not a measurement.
{"material": "amorphous Si₃₄Al₂₃B₂₂Li₂₁ oxide", "family": "silicate glasses and oxynitrides", "design": {"base": "Si", "second": "Al", "second_percent": 23, "third": "Li", "third_percent": 21, "fourth": "B", "fourth_percent": 22, "nitrogen": 0}, "nominal_atomic_percent": {"Al": 9.35, "B": 8.94, "Li": 8.54, "O": 59.35, "Si": 13.82}, "method": "One cell of this glass, which learned potentials quenched from the melt and DFT then relaxed. One cell's values scatter about the glass's. Springs kept the hot anions from pairing. So fast a quench leaves more disorder than a real glass has, and the composition may really crystallise or unmix. VASP then calculated the cells in r²SCAN+rVV10 at one k-point, without spin. A cell counts as relaxed if no force is over 0.15 eV/Å. A learned potential proposes how the ions follow a strain or a field, and directions in which it slides are pinned. That can leave one cell's modulus a fifth too high. The moduli are Voigt's averages, an upper bound. Neighbours are counted within 1.32 times the cation's usual distance to its three nearest anions, and their means are over the cations. The mean bond length averages each kind of bond's median. The formation energy is from the elements' crystals and molecules, whose runs had their own cutoff and k-meshes, with no correction. The electrons' responses are plain r²SCAN's. The spectrum is of independent electrons on a finer mesh, with the empty bands raised by HSE06's shift. Tauc's line is fitted where α is 30,000 to 200,000 per cm, and no gap is given where it ends well below the cells' lowest transitions. The index is at 633 nm, from ε∞ in a finite field, with that spectrum's dispersion.", "check_against_measurements": {"summary": "Against measurements on dense films and bulk glasses of oxides and oxynitrides, this method's mean error, and its root-mean-square error in a change, were: density 1% low and 5% (45 cases); Young's modulus 18% low and 21% (29 cases); index 1% high and 3% (34 cases); dielectric constant κ 3% low and 37% (76 cases); Tauc gap 13% low and 23% (31 cases, and 1 with no value). Over amorphous materials of all sorts, they were 1% high and 2% for 50 bond lengths, and 1% high and 13% for 53 coordination numbers. No formation energy or thermal conductivity was compared.", "properties": {"density": {"bar": "met", "least_change_taken_as_resolved": "12%"}, "Young's modulus": {"bar": "missed, with an error in a change of 21% (23% among films), against a bar of 11% and 64% for predicting no change", "least_change_taken_as_resolved": "26%"}, "refractive index": {"bar": "missed, with an error in a change of 4.1% among films, against a bar of 3.5% and 19% for predicting no change", "least_change_taken_as_resolved": "7%"}, "dielectric constant κ": {"bar": "missed, with an error in a change of 37% (45% among films), against a bar of 15% and 90% for predicting no change", "least_change_taken_as_resolved": "57%"}, "Tauc gap": {"bar": "missed, with an error in a change of 23%, against a bar of 9% and 39% for predicting no change", "least_change_taken_as_resolved": "26%"}, "mean bond length": {"bar": "missed, with an error in a change of 2.7% among films, against a bar of 2% and 22% for predicting no change", "least_change_taken_as_resolved": "4%"}, "mean coordination number": {"bar": "missed, with an error in a change of 13% (15% among films), against a bar of 10% and 69% for predicting no change", "least_change_taken_as_resolved": "17%"}}}, "atoms_in_the_cell": {"Al": 9, "B": 9, "Li": 8, "O": 59, "Si": 14}, "density_g_per_cm3": 2.463, "youngs_modulus_gpa": 79.36, "mean_coordination": 4.1, "mean_bond_length_angstrom": 1.748, "formation_energy_ev_per_atom": -2.853, "static_dielectric_constant": 6.077, "refractive_index": 1.551, "tauc_gap_ev": 7.07, "bulk_modulus_gpa": 52.746, "shear_modulus_gpa": 31.763, "electronic_dielectric_constant": 2.377, "hse06_gap_between_levels_at_gamma_ev": 6.361, "failures": [], "structure_from_the_learned_potential": {"cubic_cell_side_angstrom": 10.546, "positions_angstrom": {"Al": [[4.945, 3.028, 6.87], [7.823, 3.016, 7.818], [3.806, 7.806, 8.481], [7.648, 5.898, 9.542], [6.635, 6.591, 1.555], [3.654, 0.194, 3.942], [3.175, 4.284, 3.276], [4.044, 3.25, 0.808], [10.418, 9.652, 1.337]], "B": [[7.883, 3.402, 3.975], [10.14, 4.515, 7.85], [9.744, 9.518, 7.047], [7.984, 10.012, 0.978], [2.418, 9.077, 1.828], [10.467, 5.588, 10.148], [10.101, 9.815, 4.601], [4.087, 4.938, 8.799], [2.806, 1.668, 7.844]], "Li": [[1.839, 4.273, 10.162], [4.615, 5.838, 6.05], [9.308, 8.075, 9.235], [4.763, 0.454, 1.389], [0.196, 4.561, 4.906], [3.547, 6.174, 0.565], [1.222, 5.636, 1.79], [0.083, 1.685, 7.154]], "O": [[1.112, 0.217, 0.832], [8.741, 0.219, 0.06], [2.01, 1.139, 8.862], [9.903, 10.244, 5.901], [7.419, 4.079, 9.216], [4.362, 4.611, 7.496], [8.734, 9.435, 1.904], [10.328, 4.755, 0.854], [2.019, 2.123, 6.74], [4.02, 7.611, 6.764], [4.23, 5.446, 4.097], [1.123, 8.803, 2.454], [9.311, 6.319, 9.878], [2.629, 8.4, 0.652], [6.641, 3.206, 6.646], [0.294, 4.713, 8.993], [8.374, 6.746, 5.279], [4.147, 6.249, 9.236], [0.219, 2.374, 5.108], [3.235, 1.693, 0.608], [10.518, 6.283, 3.603], [10.223, 8.523, 4.342], [1.183, 6.345, 10.469], [4.327, 3.101, 2.661], [2.011, 3.954, 4.553], [4.902, 8.898, 9.312], [3.708, 4.018, 9.739], [10.0, 5.548, 6.905], [5.801, 2.768, 0.529], [6.616, 9.797, 0.715], [9.541, 8.18, 7.207], [7.527, 9.306, 8.877], [0.706, 2.568, 10.538], [2.789, 4.53, 1.549], [4.118, 1.821, 7.852], [3.507, 9.997, 5.515], [8.525, 2.843, 0.735], [7.644, 6.458, 7.844], [2.107, 8.171, 8.703], [5.236, 0.905, 3.53], [0.038, 8.64, 10.431], [8.738, 4.503, 3.997], [9.75, 10.345, 8.162], [7.873, 6.753, 2.731], [4.931, 6.801, 1.918], [8.422, 2.146, 4.065], [1.928, 7.89, 5.125], [7.053, 5.103, 0.739], [10.468, 2.61, 2.469], [3.357, 9.794, 2.45], [7.698, 1.438, 8.497], [6.565, 3.476, 3.74], [4.419, 2.786, 5.203], [2.382, 6.812, 2.943], [4.442, 8.006, 4.25], [2.371, 1.368, 4.049], [6.824, 7.348, 10.431], [9.555, 3.315, 7.553], [10.19, 0.237, 3.624]], "Si": [[1.817, 1.337, 10.49], [1.019, 7.651, 3.768], [8.839, 6.72, 6.815], [8.394, 0.146, 9.014], [1.911, 2.43, 5.128], [4.025, 6.81, 3.27], [5.257, 2.49, 3.847], [3.444, 8.413, 5.501], [10.108, 3.164, 0.985], [8.835, 6.162, 3.835], [6.344, 8.842, 9.918], [9.979, 1.84, 3.797], [1.449, 7.933, 10.13], [7.14, 3.55, 0.242]]}}, "structure_relaxed_by_dft": {"cubic_cell_side_angstrom": 10.533, "positions_angstrom": {"Al": [[4.961, 3.02, 6.855], [7.826, 3.004, 7.803], [3.794, 7.804, 8.471], [7.615, 5.887, 9.519], [6.622, 6.58, 1.543], [3.65, 0.2, 3.928], [3.163, 4.289, 3.266], [4.036, 3.245, 0.81], [10.39, 9.642, 1.346]], "B": [[7.877, 3.397, 3.978], [10.139, 4.509, 7.839], [9.74, 9.509, 7.05], [7.966, 9.999, 1.003], [2.408, 9.077, 1.815], [10.453, 5.574, 10.13], [10.09, 9.799, 4.596], [4.092, 4.932, 8.788], [2.822, 1.659, 7.832]], "Li": [[1.843, 4.281, 10.165], [4.596, 5.828, 6.041], [9.261, 8.057, 9.235], [4.775, 0.473, 1.392], [0.193, 4.563, 4.925], [3.524, 6.19, 0.566], [1.196, 5.64, 1.801], [0.099, 1.66, 7.145]], "O": [[1.119, 0.193, 0.831], [8.746, 0.219, 0.092], [2.021, 1.121, 8.847], [9.904, 10.235, 5.901], [7.404, 4.066, 9.191], [4.381, 4.595, 7.487], [8.708, 9.411, 1.929], [10.317, 4.739, 0.852], [2.027, 2.121, 6.732], [4.025, 7.609, 6.757], [4.232, 5.443, 4.088], [1.116, 8.789, 2.447], [9.284, 6.288, 9.854], [2.622, 8.382, 0.646], [6.657, 3.173, 6.612], [0.317, 4.702, 8.977], [8.361, 6.746, 5.265], [4.145, 6.249, 9.22], [0.22, 2.372, 5.105], [3.225, 1.692, 0.608], [10.509, 6.273, 3.591], [10.211, 8.505, 4.34], [1.177, 6.338, 10.456], [4.323, 3.11, 2.654], [2.011, 3.958, 4.552], [4.891, 8.904, 9.288], [3.716, 4.014, 9.732], [9.986, 5.548, 6.897], [5.786, 2.744, 0.53], [6.595, 9.803, 0.718], [9.53, 8.171, 7.211], [7.529, 9.302, 8.886], [0.681, 2.536, 10.508], [2.775, 4.525, 1.54], [4.138, 1.808, 7.832], [3.508, 10.005, 5.51], [8.505, 2.843, 0.734], [7.617, 6.454, 7.827], [2.094, 8.162, 8.683], [5.234, 0.911, 3.51], [0.018, 8.624, 10.43], [8.741, 4.494, 4.011], [9.751, 10.34, 8.168], [7.869, 6.721, 2.708], [4.926, 6.803, 1.912], [8.41, 2.137, 4.068], [1.933, 7.892, 5.118], [7.005, 5.094, 0.712], [10.454, 2.602, 2.464], [3.351, 9.787, 2.441], [7.696, 1.448, 8.528], [6.562, 3.483, 3.72], [4.417, 2.789, 5.196], [2.383, 6.804, 2.944], [4.441, 8.011, 4.244], [2.365, 1.37, 4.032], [6.813, 7.349, 10.42], [9.552, 3.307, 7.541], [10.178, 0.232, 3.614]], "Si": [[1.812, 1.321, 10.472], [1.023, 7.644, 3.759], [8.823, 6.718, 6.805], [8.401, 0.154, 9.026], [1.912, 2.43, 5.122], [4.026, 6.811, 3.267], [5.255, 2.498, 3.837], [3.445, 8.418, 5.499], [10.09, 3.15, 0.982], [8.828, 6.151, 3.828], [6.329, 8.843, 9.909], [9.969, 1.833, 3.795], [1.432, 7.925, 10.112], [7.117, 3.536, 0.227]]}}, "run_times": ["melt and quench on the learned potential PET-MAD-S 1.6 (with VASP's single points, to correct its pressure), 6 runs (99 to 103 atoms): 6,355 to 7,260 s each on 4 vCPUs (AMD EPYC, Intel Xeon).", "r²SCAN+rVV10 relaxation in VASP, 6 runs (99 to 103 atoms): 197 to 333 s each on 16 vCPUs (AMD EPYC).", "r²SCAN response to a field in VASP, 4 runs (99 to 103 atoms): 1,161 to 3,695 s each on 16 vCPUs (AMD EPYC).", "r²SCAN+rVV10 force constants in VASP, 4 runs (99 to 103 atoms): 403 to 644 s each on 16 vCPUs (AMD EPYC, Intel Xeon).", "r²SCAN+rVV10 elastic constants in VASP, 6 runs (99 to 103 atoms): 597 to 985 s each on 16 vCPUs (AMD EPYC, Intel Xeon).", "HSE06 levels in VASP, 4 runs (99 to 103 atoms): 110 to 113 s each on 16 vCPUs (AMD EPYC, Intel Xeon).", "r²SCAN optical spectrum in VASP, 4 runs (99 to 103 atoms): 379 to 592 s each on 16 vCPUs (AMD EPYC, Intel Xeon).", "r²SCAN response to a field in VASP (again, by damped steps, as the Born charges had missed their sum rule) (103 atoms): 1,988 s on 16 vCPUs (AMD EPYC)."]}